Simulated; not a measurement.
{"formula": "Ca2MnO4", "space_group": "I4_1/acd", "property": "barrier to an ion's migration", "of": {"ion": "Ca", "charge": 2, "mechanism": "vacancy", "path": "the easiest"}, "method": {"name": "HSE06 in a supercell, on paths from nudged elastic bands in the learned potential PET-OMat", "program": "The DFT code, with UPET 0.3.1 and ASE 3.30 for the paths", "known_error": "In our tests on 21 barriers of charged defects in insulators, nearly all of them vacancies, HSE06 missed the measured one by 0.16 eV on average and was too low in 17, where r²SCAN missed by 0.13 eV; none of those tests was on a magnet."}, "notes": ["The barrier is the least energy, above the lowest form of one isolated vacancy, at which the hops that were found join into an endless path. The energy to make the vacancy, its binding to other defects, and zero-point motion are left out.", "The potential's own figures and the size corrections come from structures that the learned potential PET-OMat relaxed and DFT didn't. The potential was trained on PBE, and has no notion of charge.", "Each energy has its own size correction, for the strain between the defect and its periodic copies, which the potential finds in a cell of 224 atoms. By a sum over point charges, the charge's interaction with its copies makes the barrier too high by about 0.8 eV divided by the static permittivity, which wasn't calculated.", "HSE06 samples the supercell's whole zone with one special k-point.", "The limiting hop is that of DFT's path, and needn't be the one that sets the potential's own barrier.", "The search follows a limited number of forms and hops, and can miss a lower path.", "Fixed settings of the search for hops, unless a run says otherwise: BFGS relaxes the defect's forms to 0.015 eV/Å or for 150 steps, whichever comes first. Each hop is first relaxed halfway along, in up to 5 of the roomiest ways past the atoms in between. Only hops that may bear on a barrier, and a few more, get a band, by one of those ways. Another way gets one only if its middle lies below that band's top, so a lower way can be missed. A band starts with 5 to 9 images between its ends, and has springs of 1 eV/Å² and the improved tangent. FIRE moves it to 0.3 eV/Å or for 25 steps, and then, with its top image climbing and looser limits for the others, to 0.04 eV/Å or for 80 steps. A band that passes a resting place is split there. A top image that hasn't settled is then moved on its own, by BFGS. A hop is given up if its ends relax to other places, if over 0.12 eV/Å is left on its top image, or if an atom jumps over 2.2 Å between images. In a larger cell BFGS relaxes each form and saddle to 0.01 eV/Å or for 110 steps, with a saddle kept from moving along its unstable mode, or along its band if none is found. It counts as lost there if its fastest atom's distance to one of its 4 nearest neighbours changes by over 0.3 Å. Any band still running 120 minutes into the search is stopped, and so is any relaxation at 180 minutes.", "Fixed settings of the denser bands in PET-OMat: up to 12 hops that still have no saddle, and may decide the easiest path or the barrier that was asked for, get such bands from two starts, and keep the lower. Those have 7 to 35 images between their ends, whatever number the run has set, and springs of 5 eV/Å². FIRE moves them whole for up to 250 steps, and only then do their top images climb, by BFGS. They are given up 220 minutes into the search, and in this potential the search's other two limits on time are 180 minutes longer than usual.", "Fixed settings of DFT's correction of a hop: it takes up to 10 quasi-Newton steps, which start from the potential's force constants and move no atom over 0.2 Å. They end once the next is predicted to change the energy by under 0.02 eV, or 0.06 after the last that is allowed, and that change is added. A saddle whose first forces reach 0.15 eV/Å (rms) is also tested by a step off it, if any step is left. HSE06 takes its own such steps after the semilocal functional's, from that one's geometry and force constants wherever it has settled the cell.", "The remaining notes are on the crystal's structure and ground state.", "In our tests on oxides, the gap in r²SCAN with a U missed measured ones by 0.5 eV on average, and was about as often too wide as too narrow.", "r²SCAN+U can choose the wrong magnetic order, or give one to a crystal that really has none."], "caution": "Some of these results are doubtful; see the notes after them.", "structure": {"origin_choice": 2, "cell": {"a": 5.169, "c": 24.134}, "sites": [["Ca", "16d", 0, 0.25, 0.0507], ["Mn", "8a", 0, 0.25, 0.375], ["O", "16d", 0, 0.25, 0.2945], ["O", "16f", 0.2053, 0.4553, 0.125]], "relaxed_in": "r²SCAN+U (U = 1.7 eV on Mn)", "starting_structure": "a calculated one from the Materials Project"}, "values": {"barrier_eV": 1.6, "path_crosses_the_crystal": "in the ab plane", "hops_calculated_in_DFT": [{"between": "two Ca sites", "length_Å": 3.66, "direction": "along ⟨110⟩", "saddle_above_the_lowest_form_eV": 1.6}, {"between": "two Ca sites", "length_Å": 3.56, "direction": "in the bc plane", "saddle_above_the_lowest_form_eV": 1.74}, {"between": "two Ca sites", "length_Å": 3.56, "direction": "in the ac plane", "saddle_above_the_lowest_form_eV": 1.85}], "neighbours_of_the_moving_ion": {"at_the_limiting_saddle": "5 O at 2.18 to 2.52 Å and 2 Mn at 2.96 Å", "nearest_other_atom_there": "Ca at 2.88 Å", "nearest_O_there_had_they_not_moved": "1.86 to 2.65 Å", "nearest_O_when_it_is_on_its_lattice_site": "7 at 2.30 to 2.59 Å"}, "size_correction_in_the_barrier_eV": -0.02, "by_the_learned_potential_alone": {"barrier_eV": 1.52, "energies_along_the_limiting_hop_without_size_correction_eV": [0.0, 0.13, 0.46, 1.08, 1.48, 1.56, 1.1, 0.21, 0.0], "limiting_hop_bows_by_Å": 0.5}}, "ground_state": {"method": "r²SCAN+U", "program": "dft", "energy_above_hull_meV_per_atom": 0, "magnetic_order": "antiferromagnetic"}, "notes_on_the_results": {"notes": ["The supercell has 112 atoms and repeats every 10.3 Å, with the crystal's lattice held. The vacancy is made by removing Ca²⁺, against a uniform background charge, so no polaron goes with it. The lattice is r²SCAN+U's, and HSE06's own could give another barrier. The potential has no notion of charge, so its own energies may be those of another charge.", "For comparison, r²SCAN+U by the DFT code puts the limiting saddle 1.63 eV above the same form of the vacancy, with the same correction for the cell's size, where HSE06 has 1.60.", "The supercell's net moment is 0.0 μB with the vacancy at rest, and 0.0 at the saddle. Each was started from one pattern of spins, and other states of the spins or orbitals, which weren't searched, could shift the barrier.", "On the vacancy as r²SCAN+U had relaxed it, HSE06 found forces of 0.15 eV/Å (rms), and took 1 step, which moved atoms by up to 0.08 Å. On the saddle as r²SCAN+U had relaxed it, HSE06 found forces of 0.15 eV/Å (rms), and took 2 steps, which moved atoms by up to 0.06 Å.", "Of 7 candidate hops, the potential has a finished band for 4. The search dropped 3 of the 7 beforehand, for lying over about 5 eV halfway or for sliding to another resting place. With no correction for the cell's size, it has the limiting hop's top at 1.56 eV. The lowest hop that this calculation left to the potential is one of 3.59 Å along c, with its top at 4.41 eV.", "HSE06's barrier was sought only for the easiest path. In the semilocal functional, the easiest path takes 1.63 eV, and joining hops into one network in all three directions takes 4.07 eV, by a calculation that rests partly on structures which only the potential relaxed.", "To the potential this lattice is squeezed, with a mean pressure of 6.0 GPa, which can shift its own values. PET-OMat learned the oxides and fluorides of Mn with a Hubbard U. PET-OMat takes no spins as input, and learned mostly from parallel ones.", "In the supercell the potential has 1.59 eV for the saddle that limits its own easiest path, and on the same structures, with no atom moved, a second potential, MACE-MPA-0, has 1.55 eV."]}, "run_times": {"this_property": ["PBEsol+U single point (28 atoms, 9 k-points, spin-polarised): 10 s on 4 vCPUs (Intel Xeon).", "HSE06 single point, 13 runs (spin-polarised): from 15 s (28 atoms, 9 k-points) to 4.0 min (111 atoms, 1 k-point, charged cell) on 16 vCPUs, summing to 31 min.", "r²SCAN+U single point (28 atoms, 9 k-points, spin-polarised): 13 s on 4 vCPUs (Intel Xeon).", "r²SCAN+U single point, 11 runs (111 atoms, 1 k-point, spin-polarised, charged cell): 20 to 35 s each on 16 vCPUs (AMD EPYC), summing to 4.8 min.", "The learned potential PET-OMat, relaxations and nudged elastic bands for a vacancy's hops, then single points of the smaller cell in MACE-MPA-0 (111 atoms, at least 4 paths, minima and saddles relaxed again with 223 atoms): 4.3 min on 16 vCPUs (AMD EPYC).", "The learned potential PET-OMat, finite-difference Hessian to precondition DFT's steps, 4 runs (111 atoms): 72 s to 2.7 min each on 4 vCPUs, summing to 9.1 min.", "Together these used 11 vCPU-hours."]}}